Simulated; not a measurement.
{"formula": "AgTi(SO4)2", "space_group": "C2/m", "property": "band gap", "method": {"name": "HSE06, without phonons or spin–orbit coupling", "program": "dft", "known_error": "In our tests on seven magnetic oxides of Ti or V, HSE06's gap was 0.9 to 2.2 eV wider than the measured one."}, "notes": ["Whether the gap is direct is judged in the zone of the magnetic cell, which is twice as large as the crystal's primitive cell and folds its bands.", "Excitations within a partly filled d shell can absorb light far below this gap.", "The remaining notes are on the crystal's structure and ground state.", "r²SCAN+U can choose the wrong magnetic order, or give one to a crystal that really has none.", "A U can give moments to a compound with one d electron that really has none, as it does the metal SrVO₃, and VO₂, whose ions really pair."], "structure": {"cell": {"a": 8.233, "b": 5.297, "c": 7.236, "beta": 90.23}, "sites": [["Ag", "2a", 0, 0, 0], ["Ti", "2c", 0, 0, 0.5], ["S", "4i", 0.3528, 0, 0.2815], ["O", "4i", 0.2378, 0, 0.4388], ["O", "4i", 0.2749, 0, 0.1025], ["O", "8j", 0.0413, 0.2718, 0.6989]], "relaxed_in": "r²SCAN+U (U = 1.4 eV on Ti)", "starting_structure": "a calculated one from the Alexandria database"}, "values": {"band_gap_eV": 3.21, "gap_type": "direct", "least_direct_gap_eV": 3.21, "sizes_of_the_largest_moments_within_atomic_spheres_μB": {"Ti": 0.72}}, "ground_state": {"method": "r²SCAN+U", "program": "dft", "energy_above_hull_meV_per_atom": 16, "band_gap_eV": 1.98, "magnetic_order": "antiferromagnetic"}, "run_times": {"this_property": ["HSE06 single point with band energies (24 atoms, 30 k-points, bands at 8 k-points, spin-polarised): 76 s on 16 vCPUs (AMD EPYC)."]}}